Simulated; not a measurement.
{"step": "RhCl(CO)2* + SiI3* → Rh(CO)2* + SiClI3*", "face": "MnP-type RhSi(011)", "about": "Part of a network of reactions for the thermal atomic layer deposition of RhSi on itself. The slab was cut from the crystal at rev-vdW-DF2's lattice (a = 5.570, b = 3.107, c = 6.393 Å), and is 7.0 Å thick, with its lowest 50% of atoms held and Si outermost. In rev-vdW-DF2 it had the lowest surface energy of 38 endings of 9 low-index faces that aren't polar, each in its smallest cell, at chemical potentials midway between those of the film's equilibria with its two neighbouring solids. In rev-vdW-DF2's tests of this slab with Cl, CO and an adatom, a finer k-mesh than the energies' moved an energy of adsorption by up to 0.02 eV (1.2%), and more held layers by 0.05 eV (3.8%), where the percentages are of those energies' mean size. The film is taken to be this form of the crystal, though it may grow in another, or be amorphous.", "method": "Plane-wave PAW DFT in our DFT code. rev-vdW-DF2 made the structures and vibrations, from starts that learned potentials proposed, and r²SCAN+rVV10, optB88-vdW and RPBE are single points on those structures. optB88-vdW is close kin to rev-vdW-DF2, so their agreement shows little, and RPBE has no dispersion, so it binds large fragments too weakly. A star marks what is adsorbed. Each fragment is alone in its cell on a clean face, where a film that grows is crowded and rough. Energies are electronic, with no zero-point energy unless they say so. The slab is Rh48Si48, with its lowest 48 atoms held, in a cell of 1.58 nm² by 25 Å, with a dipole correction. Its k-mesh is 2×2 shifted for structures and 2×2 shifted for energies, which are extrapolated from a Gaussian smearing of 0.2 eV. Each energy had a search for lower electronic states. rev-vdW-DF2's also tested for a magnet, and the other methods have spin only where it found one. Wavenumbers are with the slab held still, so by the reduced mass the stretch of a bond to one of its atoms is too low, by up to about half where that atom is much the lighter. Reactants and products are each at their lowest found, and apart, from runs that aren't among those timed here. For a metal complex that any cycle doses, a whole silane, H2, O2, O3 and N2O, that is only among the forms in which it lands from the gas. Atoms count as bonded within 1.22 times the sum of their covalent radii plus 0.1 Å, and hollows of different stacking aren't told apart.", "search": "The learned potential PET-MAD began 18 scans and 40 guesses with the bonds half made, and refined the lowest, which it also tried at 24 other places. Another learned potential climbed from 32 copies of the lowest tops. DFT tried 3 of the lowest paths, and a lower one may exist. Moves between sites and conformers are taken to be faster than the step. One calculator jumped between all these structures, which is the likely cause of any warning on its trajectory's energy.", "known_errors": ["Against 15 barriers of small molecules on Ru, Rh, Ir and NiAl, derived from measurements (three are those of functionals that match molecular beams, one of them RPBE), the mean absolute error was 0.41 eV (46% of the mean size) in rev-vdW-DF2, 0.50 (55%) in r²SCAN+rVV10, 0.35 (39%) in optB88-vdW and 0.16 (18%) in RPBE. On average rev-vdW-DF2 put the 7 from the gas 0.56 eV (77%) too low, the 5 splittings on the surface 0.29 eV (31%) too low and the 3 recombinations 0.28 eV (22%) too high. In rev-vdW-DF2, 29 differences between them of over 0.2 eV (0.87 on average) were 58% off, and 86% had the right sign. So rev-vdW-DF2 missed our pass mark (0.2 eV and 25%, with differences under 50% off and 85% right in sign). RPBE met it. Trends between faces are barely tested. No measured case had a halogen, a precursor or a large ligand, or was on Mo or a silicide.", "In all 26 whole reactions that were checked against tabulated enthalpies (of metal halides, carbonyls and RuO₄), all four methods put the way from the gaseous precursor to the film too far uphill, by a mean 1.6 to 1.9 eV a molecule (47% to 57% of the mean size). Their spread doesn't show this error, and how it's shared among the steps is unknown.", "A random 162 steps were searched again on PET-MAD alone, about three times as hard and from another seed. In rev-vdW-DF2 its top was over 0.1 eV lower (about 14% of a typical barrier) in 24, and that much higher in 11. Only 10 of the lower ones were converged saddles that lead to the products, and those were at most 0.5 eV lower.", "As a test of the program alone, VASP made r²SCAN+rVV10 single points on the same structures for 1099 steps of smaller fragments without spin. Its barriers differed from our DFT code's by a mean 0.004 eV (0.6% of their mean size), and by at most 0.03."], "outcome": "The top is a saddle that was converged on DFT's forces, with a negative curvature along its mode. DFT relaxations from its two sides gave the structures before and after it. Those could stop at 0.05 eV/Å, so either may be a shelf and no true minimum.", "rates": {"about": "By transition-state theory, at kT/h over the highest in free energy of the top and the two sides, with no tunnelling, diffusion or count of equivalent paths. Where two fragments meet, a constant is per site, and is to be multiplied by both coverages. The adsorbate's atoms vibrate harmonically on a rigid slab, with imaginary modes and those under 50 cm⁻¹ raised to that, which understates the entropy of what is loosely bound.", "°C": [200, 300, 400], "backward": "In every method its free energy only falls, so it's at the theory's ceiling of kT/h, about 1e13 per s."}, "in_rev-vdW-DF2": {"apart": {"RhCl(CO)2*": "Rh to 4 Rh and 2 Si; C to 1 Rh (×2); Cl to 1 Si", "Rh(CO)2*": "Rh to 4 Rh and 2 Si", "SiClI3*": "I to 1 Rh (×2)"}, "along_the_path": {"before": {"eV_against_the_top_on_the_structures_mesh": -0.19, "parting_Rh1–Cl6_Å": 2.67, "forming_Cl6–Si8_Å": 3.66, "bonded": "Rh to 2 Rh and 2 Si; Cl to 1 Si; Si to 1 Si; I to 2 Rh"}, "top": {"eV_against_the_top_on_the_structures_mesh": 0.0, "parting_Rh1–Cl6_Å": 2.83, "forming_Cl6–Si8_Å": 2.58, "bonded": "Rh to 2 Rh and 2 Si; Cl to 1 Si; Si to 1 Si; I to 2 Rh"}, "after": {"eV_against_the_top_on_the_structures_mesh": -0.43, "parting_Rh1–Cl6_Å": 4.37, "forming_Cl6–Si8_Å": 2.09, "bonded": "Rh to 2 Rh and 2 Si; I to 1 Rh; Si to 1 Si; I to 2 Rh"}}, "at_the_top": {"bonds_to_the_slab_Å": {"Rh1–Si(s)": [2.29, 2.62], "Rh1–Rh(s)": [2.78, 2.82], "Cl6–Si(s)": [2.36], "Si8–Si(s)": [2.39], "I9–Rh(s)": [2.79, 2.82]}, "own_bonds_Å": {"Rh1–C2": 1.91, "C2–O3": 1.15, "Rh1–C4": 1.91, "C4–O5": 1.15, "Cl6–Si8": 2.58, "I7–Si8": 2.5, "Si8–I9": 3.07, "Si8–I10": 2.48}, "bader_charge_e": -1.0, "bader_charges_e": {"Rh1": -0.04, "C2": 0.97, "O3": -1.12, "C4": 0.98, "O5": -1.1, "Cl6": -0.62, "I7": -0.37, "Si8": 0.88, "I9": -0.18, "I10": -0.39}, "work_function_eV": {"clean": 4.84, "with_it": 5.01}, "d_band_centre_of_the_bonded_atoms_when_clean_eV": -2.07, "largest_move_of_a_slab_atom_Å": 0.21, "wavenumbers_cm-1": "113i 14 29 32 37 42 48 51 59 63 71 76 87 103 109 115 128 140 178 202 319 355 358 376 400 426 435 448 1984 2020", "structure_Å": "Rh1 0.00 0.00 1.72; C2 -1.57 0.71 2.54; O3 -2.56 1.03 3.03; C4 0.67 -1.35 2.89; O5 1.00 -2.22 3.57; Cl6 2.07 1.80 2.44; I7 -0.39 4.40 2.94; Si8 2.04 4.38 2.37; I9 1.99 7.40 1.85; I10 3.45 4.59 4.40; Rh(s) -0.63 0.93 -0.82; Rh(s) 1.37 -1.00 -0.53; Si(s) 1.63 1.33 0.16; Si(s) -0.95 -1.34 0.13; Si(s) 2.90 4.55 0.14; Rh(s) 3.15 6.94 -0.65; Rh(s) 0.51 7.96 -0.48"}}, "notes": ["SiI3* has no energy, as it relaxed to SiI2* + I*.", "SiClI3* is taken as it lands from the gas, with no full bond from its Si to the slab. A form with one may be much lower, and may be the one in which it lands on another face.", "Past the top further bonds part, to give Rh(SiClI2)(CO)2* + I*, so the path doesn't end at the equation's products, and any backward rate follows only from detailed balance."], "run_times": ["a search for a fragment's poses with the learned potential PET-MAD (102 atoms): 1,365 s on 16 vCPUs (AMD EPYC).", "a search for a step's saddles with the learned potential PET-MAD (106 atoms): 2,444 s on 16 vCPUs (AMD EPYC).", "rev-vdW-DF2 search for a saddle and its ends in our DFT code, with the learned potential PET-MAD choosing the steps, 2 runs (106 atoms): 619 to 1,334 s each on 16 vCPUs (AMD EPYC).", "rev-vdW-DF2 relaxation of a slab in our DFT code (96 atoms): 34 s on 16 vCPUs (AMD EPYC).", "rev-vdW-DF2 single point on a slab in our DFT code, with a search for lower electronic states, 3 runs (96 to 106 atoms): 30 to 340 s each on 16 vCPUs (AMD EPYC).", "r²SCAN+rVV10 single point on a slab in our DFT code, with a search for lower electronic states, 2 runs (96 to 106 atoms): 138 to 233 s each on 16 vCPUs (AMD EPYC, Intel Xeon).", "optB88-vdW single point on a slab in our DFT code, with a search for lower electronic states, 2 runs (96 to 106 atoms): 26 to 89 s each on 16 vCPUs (AMD EPYC, Intel Xeon).", "RPBE single point on a slab in our DFT code, with a search for lower electronic states, 2 runs (96 to 106 atoms): 19 to 38 s each on 16 vCPUs (AMD EPYC).", "searches for saddles and their ends with a learned potential, and not DFT (106 atoms): 33 s on one shared H100.", "rev-vdW-DF2 force constants of an adsorbate by finite differences in our DFT code, 2 runs (106 atoms): 578 to 712 s each on 16 vCPUs (AMD EPYC)."]}